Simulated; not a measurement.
{"material": "amorphous SiO₂/largely crystalline HfO₂ with an oxide layer of 75% Al and 25% Nb", "family": "dipole layers between amorphous silica and largely crystalline hafnia", "design": {"dopant": "Nb", "codopant": "Al", "share": 75}, "added_cations_1e14_per_cm2": {"Al": 5.44, "Nb": 1.81}, "method": "Learned potentials made this structure. NEP89 quenched the two films, and PET-MAD relaxed them, and then, with every mass set to 25 u, melted the middle of the stack at 5000 K, held it at 3200 K for 4.5 ps, cooled it to 1400 K in 9 ps and then to 100 K, and relaxed it. r²SCAN at 500 eV (PAW, Γ point, dipole correction) then relaxed it for up to 12 steps, towards 0.12 eV/Å. Atoms tagged 0 stayed where the potentials put them, and those tagged 2 moved as one body. The undoped stacks' and crystalline oxides' values were calculated beforehand in the DFT code, with the same PAW files. A threshold shift is the vacuum step of a blank, which is the same stack with a layer of HfO₂, less this stack's.", "check_against_measurements": "This method missed its check: for six elements, differences between mean shifts were 0.32 V off, where 0.25 was allowed and predicting no change gives 0.44. That supports a large change's direction, and not its size. The other quantities are unchecked. Measured with Al alone, in other stacks: +40 mV for each 10¹⁴/cm² (Suarez-Segovia et al., IEEE Electron Device Letters), and +0.12 V for 0.56 nm of its oxide (Zheng et al., IEEE Transactions on Electron Devices, 2022). No measured shift was compared for Nb.", "limits": "There is no silicon channel, gate metal or fixed charge, and the layer was put at the interface by hand. The potentials have no explicit long-range electrostatics. PET-MAD's energies favour large dipoles more than r²SCAN's do, so it probably exaggerates differences between layers. The slab's free faces can set its gap. The melt's height is fixed by an assumed volume for each oxide, which the added thickness mostly repeats.", "note": "This is one small glass. Its step scatters from glass to glass by 0.6 to 1.2 V, depending on the layer, so only the mean of many is a prediction. A state's shares are as the DFT code divides it among the atoms, and another division would give other shares.", "zero_of_the_shifts": "The blank only adds HfO₂ to HfO₂, which should shift nothing, yet its vacuum step lies 0.26 ± 0.05 V from that of the stack with no layer, for an unknown cause. So the zero of these shifts is unsure by about that much, and those from the blank were mostly more negative than the measured ones.", "threshold_shift_of_all_cells_V": {"mean": 0.291, "standard_error": 0.074, "cells": 128, "mean_from_the_stack_with_no_layer": 0.556}, "r2SCAN": {"vacuum_step_hafnia_less_silica_eV": -1.407, "slab_gap_eV": 2.975, "highest_filled_state_shares": {"Si": 0.0, "O": 0.96, "Hf": 0.04, "Al": 0.0, "Nb": 0.0}, "lowest_empty_state_shares": {"Si": 0.02, "O": 0.31, "Hf": 0.0, "Al": 0.0, "Nb": 0.66}, "threshold_shift_V": -0.525, "largest_force_left_eV_per_angstrom": 0.101, "dopants": {"Al": {"effective_coordination_number": 4.01, "oxygen_bond_angstrom": 1.785, "share_of_its_oxygens_on_Si": 0.32, "share_of_its_oxygens_on_Hf": 0.63}, "Nb": {"effective_coordination_number": 4.76, "oxygen_bond_angstrom": 1.942, "share_of_its_oxygens_on_Si": 0.3, "share_of_its_oxygens_on_Hf": 0.5}}, "Si_O_Si_bridges": 41, "oxygens_on_one_Si": 15, "O_O_bonds": 0}, "structure_from_the_learned_potentials": {"cell_angstrom": [10.5, 10.5, 29.0], "elements": "Si O O O O Si Si O O O Si O Si O O Si Si O Si Si O O O O O O O Si O O Si O O O O O O O Si O Si Si O O Si O Si O O O O Si O O O O Si O O O Si O O Si O O Si O O Si Si Si O Hf Hf O O O O O O O O Hf O Hf O O O O O Hf O Hf O Hf O O O O O Hf Hf O O Hf Hf O O O O O Hf Hf O O O O Hf Hf O O O O Hf Hf O O O O Hf Hf O O Hf Hf O Hf Hf O O O Hf O O Al O O O O O O O O Al Al O Al O O O O Al Nb Al Nb", "tags": "0000010110110111001010101011001011000011011001010110110111100001101001002212221211111122212121211221211122121112221111221221121112222221122122111111111111111111111111", "positions_angstrom": [[2.89, 8.423, 5.883], [7.888, 6.806, 6.231], [8.286, 2.009, 7.209], [9.665, 8.575, 5.735], [4.387, 8.602, 5.307], [9.002, 2.721, 11.745], [6.776, 9.222, 8.764], [4.12, 3.52, 9.795], [10.496, 5.03, 12.648], [8.072, 8.752, 7.9], [10.006, 9.317, 12.033], [0.088, 5.71, 10.278], [1.938, 3.24, 6.95], [7.055, 0.057, 9.631], [7.594, 5.372, 17.469], [9.033, 5.316, 10.019], [1.843, 8.073, 8.424], [3.144, 2.26, 6.47], [5.295, 7.68, 18.614], [1.388, 6.0, 6.424], [5.892, 10.478, 12.134], [4.971, 0.527, 5.718], [3.641, 8.588, 12.253], [1.742, 9.541, 5.525], [8.636, 3.832, 10.61], [8.966, 5.626, 8.419], [7.923, 6.172, 10.842], [7.277, 4.552, 16.072], [0.643, 9.047, 7.883], [0.4, 2.81, 6.646], [0.493, 1.192, 10.209], [2.182, 4.626, 6.187], [2.231, 6.379, 11.8], [8.129, 3.118, 16.216], [7.006, 9.18, 5.472], [5.868, 2.868, 6.162], [1.496, 6.551, 7.956], [10.315, 5.756, 6.127], [2.24, 7.972, 11.589], [6.466, 8.123, 9.921], [8.16, 8.385, 6.306], [6.765, 0.821, 11.02], [5.915, 2.12, 10.674], [10.125, 0.452, 6.255], [8.85, 5.644, 6.796], [2.103, 1.542, 10.146], [0.329, 9.528, 6.345], [2.178, 8.282, 9.984], [4.987, 1.571, 8.221], [10.476, 2.262, 11.309], [0.862, 8.439, 12.322], [9.874, 1.693, 7.227], [0.081, 10.286, 10.857], [8.748, 8.545, 11.319], [2.157, 7.042, 5.447], [6.468, 7.758, 12.532], [7.413, 7.651, 11.169], [1.964, 3.987, 11.152], [6.949, 7.963, 18.335], [5.635, 9.435, 7.637], [4.702, 1.822, 6.629], [6.578, 3.609, 8.523], [3.113, 8.473, 7.5], [1.066, 5.278, 11.513], [9.441, 9.804, 13.441], [1.97, 3.516, 8.535], [2.563, 3.118, 9.961], [10.328, 1.296, 8.712], [8.047, 4.34, 6.332], [5.421, 2.738, 9.284], [7.188, 3.207, 7.054], [5.518, 9.542, 6.024], [3.556, 2.133, 21.865], [0.055, 0.663, 23.258], [2.834, 10.334, 15.989], [7.051, 2.132, 21.87], [5.3, 4.62, 23.635], [5.306, 7.061, 23.686], [4.8, 1.101, 16.001], [5.307, 9.87, 23.631], [3.806, 1.565, 18.471], [3.506, 3.977, 17.99], [1.792, 0.77, 19.83], [1.744, 7.611, 18.364], [5.164, 8.62, 20.013], [10.478, 10.263, 19.589], [0.052, 4.661, 21.678], [0.05, 7.384, 21.873], [0.061, 9.912, 21.674], [8.943, 3.526, 19.888], [1.808, 9.867, 23.629], [4.046, 3.044, 16.299], [3.553, 4.661, 21.679], [3.542, 10.196, 19.53], [0.053, 2.135, 21.872], [1.8, 2.251, 18.398], [2.292, 1.769, 16.34], [3.554, 7.382, 21.875], [8.801, 4.62, 23.633], [8.771, 8.707, 19.985], [7.058, 7.38, 21.866], [3.716, 5.182, 19.568], [8.468, 1.64, 17.705], [1.935, 8.762, 20.076], [1.808, 1.808, 23.681], [3.556, 0.662, 23.256], [7.031, 9.831, 19.492], [8.8, 7.065, 23.693], [1.831, 6.022, 19.681], [6.824, 9.636, 14.852], [7.164, 0.138, 17.488], [3.56, 9.907, 21.674], [7.054, 5.914, 23.262], [8.802, 3.25, 22.16], [6.835, 2.77, 18.419], [1.352, 9.439, 15.146], [10.48, 1.296, 18.125], [8.126, 1.348, 11.654], [7.052, 0.665, 23.26], [8.803, 8.5, 22.158], [5.221, 3.63, 20.08], [1.801, 4.617, 23.634], [8.808, 9.873, 23.626], [8.575, 0.671, 19.562], [8.897, 7.436, 18.2], [1.803, 8.498, 22.157], [0.688, 3.906, 17.706], [8.786, 6.036, 19.678], [2.642, 4.402, 15.538], [5.301, 1.813, 23.688], [5.303, 3.252, 22.16], [5.306, 8.498, 22.159], [1.797, 7.059, 23.687], [7.054, 9.91, 21.677], [0.049, 5.913, 23.263], [7.222, 4.648, 19.432], [0.006, 8.762, 18.253], [1.804, 3.25, 22.158], [3.551, 5.912, 23.265], [0.04, 6.302, 14.903], [8.802, 1.813, 23.687], [7.055, 4.658, 21.678], [0.063, 4.84, 19.53], [7.948, 5.262, 14.792], [1.779, 7.045, 16.366], [0.435, 7.975, 15.466], [5.026, 9.138, 17.601], [8.857, 3.107, 13.325], [9.268, 8.422, 16.009], [3.764, 7.027, 18.371], [1.698, 3.479, 20.035], [4.322, 9.365, 14.803], [2.527, 9.585, 17.775], [5.622, 6.084, 19.364], [5.346, 2.148, 19.138], [9.546, 5.033, 14.074], [9.072, 0.912, 15.661], [5.849, 10.142, 16.292], [5.497, 0.616, 19.932], [10.421, 3.839, 15.17], [0.045, 6.22, 17.87], [5.705, 4.105, 15.951], [9.238, 2.506, 14.951], [1.076, 5.111, 16.18], [8.633, 9.772, 15.001], [5.258, 9.083, 13.202]]}, "structure_after_r2SCAN": {"cell_angstrom": [10.5, 10.5, 29.0], "elements": "Si O O O O Si Si O O O Si O Si O O Si Si O Si Si O O O O O O O Si O O Si O O O O O O O Si O Si Si O O Si O Si O O O O Si O O O O Si O O O Si O O Si O O Si O O Si Si Si O Hf Hf O O O O O O O O Hf O Hf O O O O O Hf O Hf O Hf O O O O O Hf Hf O O Hf Hf O O O O O Hf Hf O O O O Hf Hf O O O O Hf Hf O O O O Hf Hf O O Hf Hf O Hf Hf O O O Hf O O Al O O O O O O O O Al Al O Al O O O O Al Nb Al Nb", "tags": "0000010110110111001010101011001011000011011001010110110111100001101001002212221211111122212121211221211122121112221111221221121112222221122122111111111111111111111111", "positions_angstrom": [[2.89, 8.423, 5.883], [7.888, 6.806, 6.231], [8.286, 2.009, 7.209], [9.665, 8.575, 5.735], [4.387, 8.602, 5.307], [9.108, 2.691, 11.631], [6.776, 9.222, 8.764], [4.15, 3.545, 9.76], [10.542, 5.079, 12.466], [8.072, 8.752, 7.9], [10.148, 9.274, 11.92], [0.233, 5.684, 10.136], [1.938, 3.24, 6.95], [7.048, 0.072, 9.59], [7.788, 5.454, 17.207], [9.159, 5.295, 9.983], [1.843, 8.073, 8.424], [3.144, 2.26, 6.47], [5.562, 7.753, 18.373], [1.388, 6.0, 6.424], [5.973, 10.467, 12.082], [4.971, 0.527, 5.718], [3.779, 8.542, 12.202], [1.742, 9.541, 5.525], [8.788, 3.777, 10.468], [8.966, 5.626, 8.419], [8.068, 6.124, 10.86], [7.464, 4.624, 15.83], [0.643, 9.047, 7.883], [0.4, 2.81, 6.646], [0.59, 1.147, 10.147], [2.182, 4.626, 6.187], [2.368, 6.339, 11.714], [8.351, 3.218, 15.986], [7.006, 9.18, 5.472], [5.868, 2.868, 6.162], [1.496, 6.551, 7.956], [10.315, 5.756, 6.127], [2.374, 7.939, 11.551], [6.549, 8.097, 9.921], [8.16, 8.385, 6.306], [6.811, 0.842, 10.976], [5.928, 2.132, 10.674], [10.125, 0.452, 6.255], [8.85, 5.644, 6.796], [2.196, 1.505, 10.069], [0.329, 9.528, 6.345], [2.248, 8.28, 9.963], [4.987, 1.571, 8.221], [10.585, 2.178, 11.283], [0.98, 8.377, 12.283], [9.874, 1.693, 7.227], [0.249, 10.208, 10.744], [8.889, 8.508, 11.212], [2.157, 7.042, 5.447], [6.642, 7.718, 12.507], [7.55, 7.614, 11.123], [2.031, 3.929, 11.148], [7.187, 8.031, 18.009], [5.635, 9.435, 7.637], [4.702, 1.822, 6.629], [6.578, 3.609, 8.523], [3.113, 8.473, 7.5], [1.18, 5.272, 11.399], [9.58, 9.841, 13.286], [1.97, 3.516, 8.535], [2.613, 3.093, 9.926], [10.328, 1.296, 8.712], [8.047, 4.34, 6.332], [5.437, 2.736, 9.275], [7.188, 3.207, 7.054], [5.518, 9.542, 6.024], [3.834, 2.237, 21.562], [0.333, 0.767, 22.955], [2.988, 10.459, 15.679], [7.329, 2.237, 21.566], [5.578, 4.724, 23.332], [5.584, 7.166, 23.382], [4.969, 1.18, 15.66], [5.585, 9.974, 23.328], [4.086, 1.674, 18.14], [3.715, 4.089, 17.678], [2.083, 0.862, 19.521], [2.017, 7.717, 18.051], [5.447, 8.683, 19.766], [10.756, 10.369, 19.294], [0.33, 4.765, 21.375], [0.328, 7.488, 21.569], [0.339, 10.016, 21.37], [9.221, 3.606, 19.565], [2.086, 9.971, 23.326], [4.234, 3.133, 15.991], [3.831, 4.766, 21.376], [3.837, 10.281, 19.208], [0.331, 2.24, 21.568], [2.065, 2.359, 18.124], [2.48, 1.892, 16.07], [3.832, 7.486, 21.572], [9.079, 4.724, 23.33], [9.022, 8.796, 19.667], [7.336, 7.484, 21.563], [3.952, 5.264, 19.277], [8.723, 1.76, 17.49], [2.238, 8.859, 19.758], [2.086, 1.913, 23.378], [3.834, 0.767, 22.953], [7.26, 9.926, 19.179], [9.078, 7.169, 23.39], [2.089, 6.138, 19.371], [7.001, 9.676, 14.678], [7.381, 0.28, 17.214], [3.838, 10.011, 21.371], [7.332, 6.018, 22.959], [9.08, 3.354, 21.857], [7.092, 2.872, 18.175], [1.516, 9.537, 14.865], [10.743, 1.412, 17.871], [8.205, 1.341, 11.54], [7.33, 0.769, 22.957], [9.081, 8.604, 21.854], [5.454, 3.726, 19.778], [2.079, 4.721, 23.33], [9.086, 9.977, 23.322], [8.828, 0.741, 19.284], [9.158, 7.556, 17.902], [2.081, 8.602, 21.854], [0.936, 4.015, 17.433], [9.046, 6.121, 19.372], [2.852, 4.486, 15.199], [5.579, 1.918, 23.385], [5.581, 3.356, 21.857], [5.584, 8.602, 21.856], [2.075, 7.163, 23.384], [7.332, 10.014, 21.374], [0.327, 6.017, 22.96], [7.475, 4.748, 19.152], [0.291, 8.872, 17.966], [2.082, 3.355, 21.855], [3.829, 6.016, 22.962], [0.202, 6.393, 14.68], [9.08, 1.917, 23.384], [7.333, 4.762, 21.375], [0.318, 4.956, 19.232], [8.073, 5.376, 14.549], [2.02, 7.127, 16.038], [0.636, 8.061, 15.186], [5.29, 9.338, 17.503], [8.953, 3.129, 13.177], [9.473, 8.49, 15.805], [4.045, 7.13, 18.049], [1.999, 3.608, 19.741], [4.518, 9.314, 14.747], [2.786, 9.685, 17.44], [5.867, 6.173, 19.116], [5.602, 2.245, 18.851], [9.674, 5.137, 13.915], [9.302, 0.986, 15.462], [6.012, 10.256, 16.075], [5.751, 0.723, 19.658], [10.607, 3.938, 14.942], [0.302, 6.339, 17.573], [5.91, 4.162, 15.692], [9.458, 2.573, 14.752], [1.319, 5.208, 15.904], [8.802, 9.854, 14.844], [5.429, 9.036, 13.136]]}, "run_times": ["melt and quench of 2 cells with the learned potential PET-MAD, 64 runs (166 atoms): 2,433 to 7,485 s each on 4 vCPUs (AMD EPYC, Intel Xeon).", "r²SCAN relaxation, 128 runs (166 atoms): 93 to 1,123 s each on 16 vCPUs (AMD EPYC, Intel Xeon).", "HSE06 single point, 4 runs (166 atoms): 483 to 681 s each on 16 vCPUs (AMD EPYC)."]}